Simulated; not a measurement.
{"formula": "TbFeO3", "space_group": "Pnma", "property": "band gap", "method": {"name": "HSE06, without phonons or spin–orbit coupling", "program": "our DFT code", "known_error": "In our tests on 44 magnetic insulators of 3d metals, HSE06 missed the measured gap, mostly an edge of absorption, by 0.7 eV on average, and was usually too wide."}, "notes": ["Real 4f levels can lie within the gap, and absorb light below it.", "Excitations within a partly filled d shell can absorb light far below this gap.", "Coordinates of k are in the reciprocal axes of the conventional cell.", "The remaining notes are on the crystal's structure and ground state.", "Tb is calculated as trivalent, with its 4f electrons held in the core, so their moment and levels are left out. Its PAW file is pslibrary's, regenerated with an added f projector that was set by agreement with VASP.", "r²SCAN+U can choose the wrong magnetic order, or give one to a crystal that really has none."], "caution": "The crystal's structure or ground state is in some doubt; see the notes after the results.", "values": {"band_gap_eV": 3.64, "gap_type": "direct", "valence_top_at": "zone-boundary point k = (0, 0.5, 0.5)", "conduction_bottom_at": "zone-boundary point k = (0, 0.5, 0.5)", "least_direct_gap_eV": 3.64, "sizes_of_the_largest_moments_within_atomic_spheres_μB": {"Fe": 3.98}}, "measured": ["Measured: ordered moment 4.8 μB (for Fe, 97 K).", "Measured: ordered moment 4.8 μB (for Fe, 1.5 K, neutron diffraction).", "Measured: ordered moment 4.8 μB (orthorhombic perovskite, for Fe, neutron diffraction)."], "structure": {"cell": {"a": 5.609, "b": 7.638, "c": 5.297}, "sites": [["Tb", "4c", 0.068, 0.25, 0.4812], ["Fe", "4a", 0, 0, 0], ["O", "4c", 0.462, 0.25, 0.6097], ["O", "8d", 0.1967, 0.5566, 0.6942]], "relaxed_in": "r²SCAN+U (U = 2.5 eV on Fe)", "starting_structure": "a measured one from the Crystallography Open Database"}, "ground_state": {"method": "r²SCAN+U", "program": "our DFT code", "energy_above_hull_meV_per_atom": 0, "band_gap_eV": 2.68, "magnetic_order_without_4f_moments": "antiferromagnetic"}, "notes_on_the_results": {"notes": ["The remaining notes are on the crystal's structure and ground state.", "Learned potentials relaxed some other structures of this formula and put them higher, and DFT didn't calculate them, so one may still be lower."]}, "run_times": {"this_property": ["Our DFT code, HSE06 single point with band energies (20 atoms, 32 k-points, bands at 1 k-point, spin-polarised): 2.6 min on 16 vCPUs (AMD EPYC)."]}}